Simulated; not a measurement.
{"formula": "Cu3Sn", "space_group": "Cmcm", "property": "core-level shift in X-ray photoemission", "of": {"line": "Sn 3d", "reference": "white tin, in space group 141"}, "method": {"name": "r²SCAN without spin–orbit coupling, with a core electron lifted to the Fermi level on one atom in a supercell of 240 atoms, and the valence electrons relaxed (ΔSCF). Our own script subtracts the reference crystal's result", "program": "VASP 6.6.1", "known_error": "In our tests on 43 lines of metals it missed the measured shifts by 0.3 eV on average, and Pd's and Pt's in intermetallics were about 0.6 too high."}, "notes": ["The sites of Sn are numbered as the structure lists them, and a value without a site is the mean over its atoms.", "A positive shift is a higher binding energy than the reference's. The initial-state part is from the level's depth in the ground state, and the screening part is positive where the hole is screened less well than in the reference. Satellites, vibrations and surfaces are left out.", "The level's depth is from the crystal's own cell, and the screening part from two runs of the supercell with the same settings, with the hole and without. There the hole's atom is a species of its own, and the others may have softer PAW files.", "The reference was calculated at its measured structure.", "The remaining notes are on the crystal's structure and ground state.", "r²SCAN puts grey tin, the reference for Sn, about 0.1 eV per atom too far below white tin, the metal (against the real difference in Mehl et al., arXiv:2010.07168). So a metal's formation energy can be about 0.1 eV too high for each Sn atom, as our fit to measured intermetallics also finds, with a wide scatter. That changes its energy above the hull only where elemental Sn is a competing phase."], "structure": {"cell": {"a": 5.482, "b": 47.904, "c": 4.274}, "sites": [["Cu", "4c", 0, 0.0302, 0.25], ["Cu", "4c", 0, 0.1293, 0.25], ["Cu", "4c", 0, 0.2296, 0.25], ["Cu", "4c", 0, 0.3298, 0.25], ["Cu", "4c", 0, 0.4305, 0.25], ["Cu", "8g", 0.2368, 0.9844, 0.25], ["Cu", "8g", 0.244, 0.5843, 0.25], ["Cu", "8g", 0.2459, 0.6845, 0.25], ["Cu", "8g", 0.2465, 0.7845, 0.25], ["Cu", "8g", 0.2484, 0.8845, 0.25], ["Sn", "4c", 0, 0.534, 0.25], ["Sn", "4c", 0, 0.6344, 0.25], ["Sn", "4c", 0, 0.7344, 0.25], ["Sn", "4c", 0, 0.8343, 0.25], ["Sn", "4c", 0, 0.9336, 0.25]], "relaxed_in": "r²SCAN", "starting_structure": "a measured one from the Crystallography Open Database"}, "values": {"binding_energy_from_the_fermi_level_eV": 485.15, "binding_energy_shift_eV": 0.25, "initial_state_part_eV": 0.08, "screening_part_eV": 0.17, "binding_energy_from_the_fermi_level_by_site_eV": {"Sn1": 485.15, "Sn2": 485.15, "Sn3": 485.15, "Sn4": 485.15, "Sn5": 485.16}, "binding_energy_shift_by_site_eV": {"Sn1": 0.25, "Sn2": 0.25, "Sn3": 0.25, "Sn4": 0.25, "Sn5": 0.26}, "initial_state_part_by_site_eV": {"Sn1": 0.08, "Sn2": 0.07, "Sn3": 0.08, "Sn4": 0.08, "Sn5": 0.09}, "screening_part_by_site_eV": {"Sn1": 0.17, "Sn2": 0.17, "Sn3": 0.17, "Sn4": 0.17, "Sn5": 0.17}, "counted_from": "the Fermi level", "reference_counted_from": "the Fermi level"}, "ground_state": {"method": "r²SCAN", "program": "our DFT code", "energy_above_hull_meV_per_atom": 31, "magnetic_order": "none"}, "run_times": {"this_property": ["VASP, r²SCAN ground state with its core levels, 2 runs: 51 s (2 atoms, 4,320 k-points) and 91 min (40 atoms, 196 k-points) on 16 vCPUs (AMD EPYC).", "VASP, r²SCAN ΔSCF core-level binding energy from a ground state and a core-hole run, 6 runs: from 2.8 min (32 atoms, 3×3×3 k-mesh) to 5.7 h (240 atoms, 12 k-points) on 16 vCPUs, summing to 24 h.", "Together these used 403 vCPU-hours.", "Its runs, timed or not, include those on its reference."]}}